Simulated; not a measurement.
{"formula": "Ta2CSe2", "space_group": "R-3m", "property": "band gap", "method": {"name": "HSE06, without phonons or spin–orbit coupling, but for the values that name the coupling", "program": "our DFT code", "known_error": "In our tests HSE06 closed several narrow gaps, of up to 0.3 eV, and an optical one of 0.75 eV. A zero can also be false where the real crystal has a lower symmetry."}, "notes": ["The calculation keeps the crystal's symmetry, so it could miss a gap that needs orbitals or charges to order, or atoms to pair."], "structure": {"cell": {"a": 3.322, "c": 27.351}, "sites": [["Ta", "6c", 0, 0, 0.3753], ["C", "3a", 0, 0, 0], ["Se", "6c", 0, 0, 0.2266]], "relaxed_in": "r²SCAN+rVV10", "starting_structure": "a calculated one from the Alexandria database"}, "values": {"band_gap_eV": 0.0, "band_gap_with_spin_orbit_eV": 0.0}, "ground_state": {"method": "r²SCAN+rVV10", "program": "our DFT code", "energy_above_hull_meV_per_atom": 0, "band_gap_eV": 0.0, "band_gap_with_spin_orbit_eV": 0.0, "magnetic_order": "none"}, "notes_on_the_results": {"notes": ["When HSE06 is made self-consistent with spin–orbit coupling, there is still no gap.", "The remaining notes are on the crystal's structure and ground state.", "An estimate puts this formula's other structure higher. It rests on a stored DFT result in VASP's r²SCAN+rVV10, shifted by a fit to the scale of our DFT code's r²SCAN+rVV10. Only the shift depends on a structure that a learned potential relaxed."]}, "run_times": {"this_property": ["Our DFT code, HSE06 single point with band energies (5 atoms, 169 k-points, bands at 8 k-points): 15 s on 16 vCPUs (AMD EPYC).", "Our DFT code, HSE06 single point (5 atoms, 169 k-points): 11 s on 16 vCPUs (AMD EPYC).", "Our DFT code, r²SCAN+SOC single point with band energies (5 atoms, 432 k-points, with a search for the band edges over many further k-points): 11 s on 16 vCPUs (AMD EPYC).", "Our DFT code, HSE06+SOC single point with band energies (5 atoms, 169 k-points, bands at 5 k-points): 87 s on 16 vCPUs (AMD EPYC).", "Our DFT code, r²SCAN single point, 2 runs (5 atoms): 6 s (98 k-points) and 6 s (1,323 k-points) on 4 vCPUs (AMD EPYC).", "Our DFT code, r²SCAN single point with band energies (5 atoms, 675 k-points, bands at 276 k-points): 17 s on 4 vCPUs (AMD EPYC).", "Together these used 35 vCPU-minutes."]}}